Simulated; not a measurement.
{"material": "ScSi on BeTe(110)", "family": "semiconductors under one contact", "design": {"semiconductor": "BeTe", "face": "(110)", "contact": "ScSi"}, "name": "ScSi on BeTe(110)", "semiconductor": "BeTe", "semiconductor_face": "(110)", "contact": "ScSi", "contact_structure": "CrB type", "contact_space_group": "Cmcm", "spin": "none, so any magnetic order is left out", "terminating_element": null, "segregated_element": null, "method": "Periodic cells of alternating semiconductor and contact, each with two interfaces and its own orientation of the contact, which takes the strain. The learned potential PET-MAD chose each cell's endings and arrangement. Our DFT code then relaxed all but the semiconductor's middle in r²SCAN (PAW, 480 eV). A barrier joins r²SCAN's Fermi level to the bulk's HSE06 band edges through the electrostatic potential in that middle, with spin–orbit coupling in the valence edge. It and the interface energy are means of the cell's two interfaces. The interface energy is against the bulk semiconductor and the strained contact, whose strain energy is the learned potential's, at the chemical potentials given, which are in the middle of any range that is left free, and against the pure element for any added atoms. That with no reservoir has each cell at the potentials that favour it least, of those that the two crystals allow. A relaxation has settled once its forces are under 0.12 eV/Å and the next step promises under 0.03 eV, or once they are under 0.35 eV/Å and two steps have gained under 0.03 eV.", "check_against_measurements": {"summary": "The calculated electron barriers were compared with 84 published values, for cleanly laid metals and a few silicides on 16 semiconductors, and their difference between two semiconductors under one contact was 0.42 eV off (root mean square), or 0.38 eV without two partly finished cases. Diamond, SiC, GaN and ZnO were then set aside, as their barriers had been 0.6 to 1.2 eV off in separate checks of changing the contact, and on the other eleven it was 0.30 eV off, against 0.58 eV for predicting none, with barriers that were 0.16 eV too low on average, and nearly 0.4 eV on ZnS, ZnTe and CdTe. The difference between two contacts on one III–V crystal was worse than predicting none, and so was that between two nitrides or other such compounds on Si or Ge. On Ge, counting a later comparison, six of the seven contacts that were calculated under 0.35 eV measure 0.49 to 0.60. The ordered alloys, InAs, GaSb, AlSb, AlP, BP, BAs, BeTe, CdSe, the polar faces of CdS, compound contacts on any of these but Si and Ge, hole barriers, interface energies and the effect of changing the face are unchecked.", "properties": {"electron barrier": {"bar": "missed, with an error in a change of 0.42 eV, against a bar of 0.40 and 1.50 for predicting no change, once two partly finished cases are counted", "least_change_taken_as_resolved": "0.45 eV"}}, "failed": {"a barrier's change between two contacts on one III–V crystal": "an error in a change of 0.22 eV, against a bar of 0.40 and 0.17 for predicting no change", "a barrier's change between two nitrides or other such compounds on Si or Ge": "an error in a change of 0.36 eV, against a bar of 0.40 and 0.26 for predicting no change"}}, "notes": ["every interface is clean and at 0 K; the search lets the outer 3 to 4 Å of each crystal mix, which for a reactive metal can take up most or all of the contact, as that may be only 11 Å thick", "the search is short and can miss the lowest arrangement, and the barriers have no image lowering or band bending", "the k-mesh is shifted to leave out the zone's centre, so states at a band's very edge aren't sampled; a negative barrier means that the Fermi level lies in the band, and its size is rough", "VASP supplied the band edges' small steps from the k-mesh to the true extrema, and the spin–orbit shift"], "caution": "Some of these results are doubtful; see the notes after them.", "electron_barrier_eV": 1.43, "hole_barrier_eV": 0.98, "hse06_band_gap_eV": 2.41, "interface_energy_J_per_m2": 0.41, "interface_energy_with_no_reservoir_J_per_m2": 1.33, "values_are": "means over the cells", "cells_without_a_result": 0, "barrier_standard_error_eV": 0.43, "barrier_standard_error_is": "from these cells' scatter", "chemical_potentials_against_the_elements_eV": {"Be": -0.47, "Te": -0.47, "Sc": -0.89, "Si": -0.89}, "cells": [{"contact_face": "(010)", "contact_strains_percent": [3.0, 0.3], "area_angstrom2": 90.6, "formula": "Be46Sc35Si24Te51", "electron_barrier_eV": 1.0, "hole_barrier_eV": 1.41, "interface_energy_J_per_m2": 0.35, "rough_electron_barriers_at_the_semiconductors_upper_and_lower_faces_from_the_field_in_its_middle_eV": [1.13, 0.87], "k_mesh": [4, 2, 1], "largest_force_eV_per_angstrom": 0.075, "relaxation_settled": true, "thickest_mixed_layer_angstrom": 0.0, "contact_atoms": 59, "contact_atoms_over_3.6_angstrom_from_the_semiconductors": 38, "structure_from_the_learned_potential": {"lattice_angstrom": [[8.005, 0.0, 0.0], [0.0, 11.32, 0.0], [-1.942, 0.492, 37.665]], "species": ["Si", "Si", "Si", "Si", "Si", "Si", "Sc", "Sc", "Sc", "Sc", "Sc", "Sc", "Sc", "Sc", "Sc", "Sc", "Sc", "Te", "Te", "Be", "Te", "Te", "Te", "Te", "Be", "Te", "Te", "Be", "Be", "Be", "Be", "Be", "Be", "Be", "Te", "Te", "Te", "Te", "Te", "Te", "Te", "Te", "Be", "Be", "Be", "Be", "Te", "Te", "Te", "Te", "Be", "Be", "Be", "Be", "Te", "Te", "Te", "Te", "Be", "Be", "Be", "Be", "Te", "Te", "Te", "Te", "Be", "Be", "Be", "Be", "Te", "Te", "Te", "Te", "Be", "Be", "Be", "Be", "Te", "Te", "Te", "Te", "Be", "Be", "Be", "Be", "Te", "Te", "Te", "Te", "Be", "Be", "Be", "Be", "Te", "Te", "Te", "Be", "Be", "Te", "Be", "Be", "Be", "Be", "Te", "Te", "Be", "Te", "Te", "Be", "Te", "Te", "Te", "Be", "Sc", "Sc", "Sc", "Sc", "Sc", "Sc", "Sc", "Sc", "Sc", "Sc", "Sc", "Sc", "Si", "Si", "Si", "Si", "Si", "Si", "Si", "Si", "Si", "Si", "Si", "Si", "Sc", "Sc", "Sc", "Sc", "Sc", "Sc", "Sc", "Sc", "Sc", "Sc", "Sc", "Sc", "Si", "Si", "Si", "Si", "Si", "Si"], "cartesian_positions_angstrom": [[1.943, 10.483, -15.779], [5.94, 2.927, -15.656], [5.927, 10.484, -15.66], [5.935, 6.696, -15.61], [1.917, 6.703, -15.599], [1.927, 2.88, -15.589], [3.918, 8.605, -15.157], [3.961, 1.041, -15.11], [3.921, 4.795, -15.074], [7.94, 4.768, -15.061], [7.923, 1.01, -15.07], [7.941, 8.637, -14.981], [5.8, 2.734, -12.965], [5.998, 6.858, -12.85], [5.827, 10.7, -12.918], [2.043, 2.582, -12.878], [1.821, 6.813, -12.851], [0.656, 10.818, -12.528], [3.832, 8.882, -12.358], [7.736, 8.661, -12.425], [3.9, 4.716, -12.132], [7.952, 4.523, -12.114], [5.99, 1.382, -10.253], [2.05, 1.55, -10.025], [0.083, 11.403, -10.087], [6.081, 7.094, -9.918], [1.919, 7.059, -9.889], [3.994, 5.801, -9.838], [-0.012, 5.646, -9.808], [3.986, 0.236, -9.65], [5.989, 2.794, -7.992], [1.95, 8.529, -7.967], [2.025, 2.843, -7.955], [6.047, 8.535, -7.971], [8.006, 9.978, -8.077], [4.026, 4.221, -8.004], [4.0, 9.879, -8.001], [7.99, 4.145, -7.967], [6.004, 7.075, -6.004], [6.004, 1.415, -6.004], [2.001, 7.075, -6.004], [2.001, 1.415, -6.004], [0.0, 0.0, -6.004], [0.0, 5.66, -6.004], [4.002, 0.0, -6.004], [4.002, 5.66, -6.004], [0.0, 9.905, -4.002], [0.0, 4.245, -4.002], [4.002, 9.905, -4.002], [4.002, 4.245, -4.002], [2.001, 2.83, -4.002], [2.001, 8.49, -4.002], [6.004, 2.83, -4.002], [6.004, 8.49, -4.002], [2.001, 1.415, -2.001], [2.001, 7.075, -2.001], [6.004, 1.415, -2.001], [6.004, 7.075, -2.001], [4.002, 5.66, -2.001], [4.002, 0.0, -2.001], [0.0, 5.66, -2.001], [0.0, 0.0, -2.001], [4.002, 4.245, 0.0], [4.002, 9.905, 0.0], [0.0, 4.245, 0.0], [0.0, 9.905, 0.0], [6.004, 8.49, 0.0], [6.004, 2.83, 0.0], [2.001, 8.49, 0.0], [2.001, 2.83, 0.0], [6.004, 7.075, 2.001], [6.004, 1.415, 2.001], [2.001, 7.075, 2.001], [2.001, 1.415, 2.001], [0.0, 0.0, 2.001], [0.0, 5.66, 2.001], [4.002, 0.0, 2.001], [4.002, 5.66, 2.001], [0.0, 9.905, 4.002], [0.0, 4.245, 4.002], [4.002, 9.905, 4.002], [4.002, 4.245, 4.002], [2.001, 2.83, 4.002], [2.001, 8.49, 4.002], [6.004, 2.83, 4.002], [6.004, 8.49, 4.002], [2.001, 1.415, 6.004], [2.001, 7.075, 6.004], [6.004, 1.415, 6.004], [6.004, 7.075, 6.004], [4.002, 5.66, 6.004], [4.002, 0.0, 6.004], [0.0, 5.66, 6.004], [0.0, 0.0, 6.004], [-0.001, 9.783, 7.997], [3.999, 4.307, 8.017], [4.002, 9.813, 8.024], [6.026, 2.952, 7.898], [1.971, 2.952, 7.897], [8.001, 4.349, 8.061], [5.999, 8.411, 8.029], [2.003, 8.411, 8.03], [-0.001, 11.452, 9.691], [4.002, 0.195, 9.724], [1.963, 1.494, 9.785], [6.042, 1.495, 9.786], [3.996, 5.623, 10.062], [6.002, 7.054, 10.244], [1.992, 7.056, 10.244], [7.997, 5.377, 10.368], [3.999, 3.777, 12.015], [-0.002, 10.644, 12.069], [4.003, 10.723, 12.093], [-0.007, 3.671, 12.106], [6.093, 1.68, 12.715], [1.9, 1.678, 12.714], [1.702, 5.446, 12.758], [6.29, 5.448, 12.76], [5.996, 8.742, 12.819], [2.007, 8.742, 12.816], [-0.008, 3.429, 14.813], [3.994, 7.163, 14.941], [3.992, 3.47, 14.95], [3.993, 10.96, 14.959], [7.995, 7.18, 14.97], [7.994, 10.962, 14.963], [5.983, 1.543, 15.458], [2.004, 1.542, 15.456], [5.989, 9.068, 15.513], [1.998, 9.067, 15.509], [1.991, 5.313, 15.523], [5.996, 5.313, 15.524], [1.988, 3.417, 17.068], [5.996, 3.418, 17.067], [1.995, 7.188, 17.102], [5.989, 7.186, 17.104], [1.993, 10.97, 17.065], [5.992, 10.972, 17.07], [7.995, 5.29, 17.688], [3.991, 5.3, 17.689], [7.994, 9.075, 17.675], [3.993, 9.078, 17.694], [7.996, 1.544, 17.65], [3.992, 1.534, 17.673], [1.988, 3.423, 19.84], [5.994, 3.422, 19.839], [1.985, 7.182, 19.854], [5.993, 7.185, 19.867], [2.001, 10.968, 19.816], [5.985, 10.961, 19.838], [-0.016, 5.298, 20.471], [3.995, 5.309, 20.456], [-0.023, 9.064, 20.416], [4.004, 9.069, 20.454], [-0.016, 1.547, 20.405], [3.998, 1.536, 20.423]]}, "structure_relaxed_in_r2scan": {"lattice_angstrom": [[8.005, 0.0, 0.0], [0.0, 11.32, 0.0], [-1.955, 0.503, 37.688]], "species": ["Si", "Si", "Si", "Si", "Si", "Si", "Sc", "Sc", "Sc", "Sc", "Sc", "Sc", "Sc", "Sc", "Sc", "Sc", "Sc", "Te", "Te", "Be", "Te", "Te", "Te", "Te", "Be", "Te", "Te", "Be", "Be", "Be", "Be", "Be", "Be", "Be", "Te", "Te", "Te", "Te", "Te", "Te", "Te", "Te", "Be", "Be", "Be", "Be", "Te", "Te", "Te", "Te", "Be", "Be", "Be", "Be", "Te", "Te", "Te", "Te", "Be", "Be", "Be", "Be", "Te", "Te", "Te", "Te", "Be", "Be", "Be", "Be", "Te", "Te", "Te", "Te", "Be", "Be", "Be", "Be", "Te", "Te", "Te", "Te", "Be", "Be", "Be", "Be", "Te", "Te", "Te", "Te", "Be", "Be", "Be", "Be", "Te", "Te", "Te", "Be", "Be", "Te", "Be", "Be", "Be", "Be", "Te", "Te", "Be", "Te", "Te", "Be", "Te", "Te", "Te", "Be", "Sc", "Sc", "Sc", "Sc", "Sc", "Sc", "Sc", "Sc", "Sc", "Sc", "Sc", "Sc", "Si", "Si", "Si", "Si", "Si", "Si", "Si", "Si", "Si", "Si", "Si", "Si", "Sc", "Sc", "Sc", "Sc", "Sc", "Sc", "Sc", "Sc", "Sc", "Sc", "Sc", "Sc", "Si", "Si", "Si", "Si", "Si", "Si"], "cartesian_positions_angstrom": [[1.964, 10.467, -15.75], [5.953, 2.932, -15.658], [5.954, 10.463, -15.68], [5.958, 6.681, -15.612], [1.939, 6.69, -15.599], [1.946, 2.881, -15.592], [3.94, 8.564, -15.173], [3.977, 1.043, -15.117], [3.94, 4.794, -15.109], [7.96, 4.759, -15.091], [7.942, 1.029, -15.133], [7.962, 8.607, -15.018], [5.861, 2.722, -12.97], [5.968, 6.892, -12.892], [5.828, 10.648, -12.937], [2.026, 2.577, -12.902], [1.893, 6.768, -12.876], [0.65, 10.938, -12.547], [3.803, 8.909, -12.356], [7.815, 8.696, -12.418], [3.924, 4.677, -12.14], [7.96, 4.551, -12.106], [5.978, 1.421, -10.171], [2.036, 1.551, -9.999], [0.052, 11.451, -10.079], [6.037, 7.072, -9.9], [1.904, 7.058, -9.873], [3.976, 5.788, -9.884], [-0.032, 5.659, -9.844], [3.975, 0.223, -9.69], [5.988, 2.8, -8.013], [1.953, 8.528, -7.981], [2.021, 2.854, -7.96], [6.037, 8.527, -7.989], [8.002, 9.972, -8.073], [4.016, 4.239, -7.999], [3.996, 9.887, -7.994], [7.988, 4.172, -7.964], [6.004, 7.075, -6.004], [6.004, 1.415, -6.004], [2.001, 7.075, -6.004], [2.001, 1.415, -6.004], [0.0, 0.0, -6.004], [0.0, 5.66, -6.004], [4.002, 0.0, -6.004], [4.002, 5.66, -6.004], [0.0, 9.905, -4.002], [0.0, 4.245, -4.002], [4.002, 9.905, -4.002], [4.002, 4.245, -4.002], [2.001, 2.83, -4.002], [2.001, 8.49, -4.002], [6.004, 2.83, -4.002], [6.004, 8.49, -4.002], [2.001, 1.415, -2.001], [2.001, 7.075, -2.001], [6.004, 1.415, -2.001], [6.004, 7.075, -2.001], [4.002, 5.66, -2.001], [4.002, 0.0, -2.001], [0.0, 5.66, -2.001], [0.0, 0.0, -2.001], [4.002, 4.245, 0.0], [4.002, 9.905, 0.0], [0.0, 4.245, 0.0], [0.0, 9.905, 0.0], [6.004, 8.49, 0.0], [6.004, 2.83, 0.0], [2.001, 8.49, 0.0], [2.001, 2.83, 0.0], [6.004, 7.075, 2.001], [6.004, 1.415, 2.001], [2.001, 7.075, 2.001], [2.001, 1.415, 2.001], [0.0, 0.0, 2.001], [0.0, 5.66, 2.001], [4.002, 0.0, 2.001], [4.002, 5.66, 2.001], [0.0, 9.905, 4.002], [0.0, 4.245, 4.002], [4.002, 9.905, 4.002], [4.002, 4.245, 4.002], [2.001, 2.83, 4.002], [2.001, 8.49, 4.002], [6.004, 2.83, 4.002], [6.004, 8.49, 4.002], [2.001, 1.415, 6.004], [2.001, 7.075, 6.004], [6.004, 1.415, 6.004], [6.004, 7.075, 6.004], [4.002, 5.66, 6.004], [4.002, 0.0, 6.004], [0.0, 5.66, 6.004], [0.0, 0.0, 6.004], [-0.0, 9.806, 7.996], [4.001, 4.315, 8.007], [4.003, 9.826, 8.016], [6.027, 2.958, 7.905], [1.976, 2.958, 7.905], [8.004, 4.347, 8.054], [6.002, 8.415, 8.052], [2.002, 8.415, 8.052], [-0.0, 11.469, 9.721], [4.003, 0.195, 9.746], [1.972, 1.492, 9.761], [6.033, 1.494, 9.762], [4.001, 5.617, 10.104], [6.013, 7.042, 10.216], [1.989, 7.042, 10.216], [8.003, 5.39, 10.394], [4.0, 3.792, 11.999], [-0.002, 10.66, 12.07], [4.0, 10.7, 12.082], [-0.003, 3.726, 12.176], [6.073, 1.706, 12.706], [1.925, 1.706, 12.704], [1.744, 5.464, 12.767], [6.253, 5.466, 12.768], [6.001, 8.729, 12.8], [1.999, 8.727, 12.803], [-0.005, 3.432, 14.814], [3.996, 7.164, 14.974], [3.998, 3.435, 14.965], [3.998, 10.989, 14.973], [8.001, 7.164, 14.984], [8.0, 10.982, 14.972], [5.99, 1.538, 15.445], [2.004, 1.538, 15.446], [5.996, 9.08, 15.501], [2.0, 9.081, 15.499], [1.997, 5.299, 15.534], [5.996, 5.302, 15.535], [1.995, 3.42, 17.078], [6.0, 3.418, 17.079], [2.001, 7.192, 17.117], [5.993, 7.192, 17.12], [1.993, 10.968, 17.081], [6.002, 10.97, 17.083], [7.998, 5.289, 17.693], [3.998, 5.305, 17.689], [7.997, 9.089, 17.661], [4.0, 9.096, 17.677], [8.0, 1.537, 17.64], [3.997, 1.529, 17.65], [1.989, 3.43, 19.854], [6.003, 3.419, 19.854], [1.988, 7.177, 19.878], [6.002, 7.182, 19.888], [2.002, 10.968, 19.838], [6.002, 10.963, 19.848], [-0.01, 5.305, 20.454], [3.999, 5.3, 20.438], [-0.015, 9.07, 20.418], [4.009, 9.067, 20.452], [-0.005, 1.532, 20.406], [3.998, 1.53, 20.416]]}}, {"contact_face": "(130)", "contact_strains_percent": [3.1, 3.0], "area_angstrom2": 90.6, "formula": "Be45Sc36Si30Te52", "electron_barrier_eV": 1.86, "hole_barrier_eV": 0.54, "interface_energy_J_per_m2": 0.47, "k_mesh": [4, 2, 1], "largest_force_eV_per_angstrom": 0.077, "relaxation_settled": true, "thickest_mixed_layer_angstrom": 0.4, "contact_atoms": 66, "contact_atoms_over_3.6_angstrom_from_the_semiconductors": 45, "structure_from_the_learned_potential": {"lattice_angstrom": [[8.005, 0.0, 0.0], [0.0, 11.32, 0.0], [-0.331, 2.376, 39.469]], "species": ["Si", "Si", "Si", "Sc", "Sc", "Sc", "Sc", "Sc", "Sc", "Si", "Si", "Si", "Si", "Si", "Si", "Sc", "Sc", "Sc", "Be", "Sc", "Sc", "Sc", "Te", "Te", "Te", "Te", "Te", "Te", "Te", "Te", "Be", "Be", "Be", "Be", "Be", "Be", "Be", "Be", "Te", "Te", "Te", "Te", "Te", "Te", "Te", "Te", "Be", "Be", "Be", "Be", "Te", "Te", "Te", "Te", "Be", "Be", "Be", "Be", "Te", "Te", "Te", "Te", "Be", "Be", "Be", "Be", "Te", "Te", "Te", "Te", "Be", "Be", "Be", "Be", "Te", "Te", "Te", "Te", "Be", "Be", "Be", "Be", "Te", "Te", "Te", "Te", "Be", "Be", "Be", "Be", "Te", "Te", "Te", "Te", "Be", "Be", "Be", "Be", "Te", "Te", "Te", "Te", "Be", "Be", "Be", "Be", "Be", "Be", "Be", "Be", "Te", "Te", "Te", "Te", "Te", "Te", "Te", "Te", "Sc", "Sc", "Sc", "Sc", "Sc", "Sc", "Si", "Si", "Si", "Si", "Si", "Si", "Sc", "Sc", "Sc", "Sc", "Sc", "Sc", "Si", "Si", "Si", "Si", "Si", "Si", "Sc", "Sc", "Sc", "Sc", "Sc", "Sc", "Si", "Si", "Si", "Si", "Si", "Si", "Sc", "Sc", "Sc", "Sc", "Sc", "Sc", "Si", "Si", "Si"], "cartesian_positions_angstrom": [[1.405, 9.693, -16.616], [1.416, 2.21, -16.607], [1.407, 5.927, -16.579], [6.552, 9.706, -16.243], [6.46, 2.145, -16.227], [6.465, 5.936, -16.136], [3.318, 0.326, -16.008], [3.37, 7.758, -15.876], [3.435, 4.083, -15.798], [0.464, 4.04, -15.34], [0.431, 0.364, -15.314], [0.43, 7.815, -15.278], [4.53, 9.798, -14.621], [4.508, 2.026, -14.315], [4.578, 6.081, -14.123], [1.794, 9.752, -13.77], [1.664, 5.959, -13.612], [6.274, 3.908, -13.55], [3.621, 0.247, -13.469], [1.758, 2.295, -13.432], [6.318, 0.28, -13.346], [6.08, 8.092, -13.048], [3.789, 4.453, -12.213], [4.055, 9.976, -11.796], [0.197, 4.369, -11.746], [7.943, 9.851, -11.745], [2.023, 1.448, -10.164], [6.007, 1.503, -10.147], [2.001, 7.148, -10.065], [5.988, 7.049, -10.102], [3.94, 5.748, -9.89], [7.986, 11.435, -9.861], [4.035, 11.437, -9.816], [0.047, 5.762, -9.762], [2.003, 2.795, -8.066], [5.999, 8.474, -8.045], [6.011, 2.82, -8.049], [2.004, 8.495, -8.026], [4.0, 4.219, -8.019], [7.999, 9.906, -7.968], [4.012, 9.9, -7.956], [0.008, 4.214, -7.935], [6.004, 7.075, -6.004], [6.004, 1.415, -6.004], [2.001, 7.075, -6.004], [2.001, 1.415, -6.004], [0.0, 0.0, -6.004], [0.0, 5.66, -6.004], [4.002, 0.0, -6.004], [4.002, 5.66, -6.004], [0.0, 9.905, -4.002], [0.0, 4.245, -4.002], [4.002, 9.905, -4.002], [4.002, 4.245, -4.002], [2.001, 2.83, -4.002], [2.001, 8.49, -4.002], [6.004, 2.83, -4.002], [6.004, 8.49, -4.002], [2.001, 1.415, -2.001], [2.001, 7.075, -2.001], [6.004, 1.415, -2.001], [6.004, 7.075, -2.001], [4.002, 5.66, -2.001], [4.002, 0.0, -2.001], [0.0, 5.66, -2.001], [0.0, 0.0, -2.001], [4.002, 4.245, 0.0], [4.002, 9.905, 0.0], [0.0, 4.245, 0.0], [0.0, 9.905, 0.0], [6.004, 8.49, 0.0], [6.004, 2.83, 0.0], [2.001, 8.49, 0.0], [2.001, 2.83, 0.0], [6.004, 7.075, 2.001], [6.004, 1.415, 2.001], [2.001, 7.075, 2.001], [2.001, 1.415, 2.001], [0.0, 0.0, 2.001], [0.0, 5.66, 2.001], [4.002, 0.0, 2.001], [4.002, 5.66, 2.001], [0.0, 9.905, 4.002], [0.0, 4.245, 4.002], [4.002, 9.905, 4.002], [4.002, 4.245, 4.002], [2.001, 2.83, 4.002], [2.001, 8.49, 4.002], [6.004, 2.83, 4.002], [6.004, 8.49, 4.002], [2.001, 1.415, 6.004], [2.001, 7.075, 6.004], [6.004, 1.415, 6.004], [6.004, 7.075, 6.004], [4.002, 5.66, 6.004], [4.002, 0.0, 6.004], [0.0, 5.66, 6.004], [0.0, 0.0, 6.004], [7.992, 4.208, 7.923], [-0.001, 9.894, 7.955], [4.009, 4.209, 7.995], [3.997, 9.909, 8.012], [1.989, 2.836, 8.015], [5.996, 8.495, 8.034], [2.003, 8.479, 8.041], [6.008, 2.779, 8.064], [4.008, 5.91, 9.636], [7.967, 5.72, 9.76], [-0.001, 0.136, 9.806], [3.986, 11.443, 9.915], [2.003, 1.5, 10.088], [1.984, 7.064, 10.115], [5.998, 7.105, 10.113], [5.99, 1.47, 10.159], [0.128, 9.958, 11.703], [7.87, 4.341, 11.739], [4.049, 9.874, 11.847], [4.336, 4.401, 12.512], [1.704, 0.684, 13.096], [1.91, 8.308, 13.118], [6.39, 2.645, 13.528], [6.421, 6.317, 13.54], [1.746, 4.585, 13.64], [6.298, 10.235, 13.716], [3.502, 2.431, 14.12], [3.566, 6.573, 14.225], [3.511, 10.283, 14.337], [7.632, 8.262, 15.216], [7.658, 0.807, 15.21], [7.614, 4.529, 15.36], [4.628, 4.5, 15.734], [4.715, 8.318, 15.839], [4.741, 0.811, 15.846], [1.553, 10.192, 16.124], [1.621, 2.622, 16.125], [1.626, 6.452, 16.132], [6.643, 6.413, 16.546], [6.679, 10.203, 16.548], [6.664, 2.656, 16.555], [2.802, 4.533, 17.855], [2.789, 8.326, 17.869], [2.795, 0.752, 17.862], [7.829, 4.538, 18.264], [7.813, 8.304, 18.241], [7.832, 0.769, 18.243], [4.779, 2.653, 18.614], [4.768, 6.427, 18.62], [4.786, 10.192, 18.628], [1.791, 2.652, 19.065], [1.784, 6.429, 19.056], [1.774, 10.198, 19.072], [5.969, 4.552, 20.331], [5.97, 8.304, 20.348], [5.98, 0.757, 20.328], [2.976, 4.562, 20.773], [2.961, 8.309, 20.79], [2.979, 0.746, 20.786], [7.948, 2.668, 21.16], [7.932, 6.443, 21.153], [7.932, 10.175, 21.167], [4.979, 2.65, 21.497], [4.945, 6.439, 21.558], [4.967, 10.181, 21.55]]}, "structure_relaxed_in_r2scan": {"lattice_angstrom": [[8.005, 0.0, 0.0], [0.0, 11.32, 0.0], [-0.303, 2.275, 39.502]], "species": ["Si", "Si", "Si", "Sc", "Sc", "Sc", "Sc", "Sc", "Sc", "Si", "Si", "Si", "Si", "Si", "Si", "Sc", "Sc", "Sc", "Be", "Sc", "Sc", "Sc", "Te", "Te", "Te", "Te", "Te", "Te", "Te", "Te", "Be", "Be", "Be", "Be", "Be", "Be", "Be", "Be", "Te", "Te", "Te", "Te", "Te", "Te", "Te", "Te", "Be", "Be", "Be", "Be", "Te", "Te", "Te", "Te", "Be", "Be", "Be", "Be", "Te", "Te", "Te", "Te", "Be", "Be", "Be", "Be", "Te", "Te", "Te", "Te", "Be", "Be", "Be", "Be", "Te", "Te", "Te", "Te", "Be", "Be", "Be", "Be", "Te", "Te", "Te", "Te", "Be", "Be", "Be", "Be", "Te", "Te", "Te", "Te", "Be", "Be", "Be", "Be", "Te", "Te", "Te", "Te", "Be", "Be", "Be", "Be", "Be", "Be", "Be", "Be", "Te", "Te", "Te", "Te", "Te", "Te", "Te", "Te", "Sc", "Sc", "Sc", "Sc", "Sc", "Sc", "Si", "Si", "Si", "Si", "Si", "Si", "Sc", "Sc", "Sc", "Sc", "Sc", "Sc", "Si", "Si", "Si", "Si", "Si", "Si", "Sc", "Sc", "Sc", "Sc", "Sc", "Sc", "Si", "Si", "Si", "Si", "Si", "Si", "Sc", "Sc", "Sc", "Sc", "Sc", "Sc", "Si", "Si", "Si"], "cartesian_positions_angstrom": [[1.396, 9.763, -16.639], [1.41, 2.247, -16.632], [1.413, 5.971, -16.621], [6.524, 9.725, -16.261], [6.436, 2.212, -16.248], [6.456, 5.996, -16.184], [3.31, 0.399, -15.964], [3.34, 7.813, -15.887], [3.407, 4.116, -15.79], [0.438, 4.102, -15.383], [0.388, 0.37, -15.347], [0.407, 7.86, -15.309], [4.517, 9.817, -14.582], [4.573, 2.063, -14.278], [4.565, 6.11, -14.203], [1.784, 9.795, -13.82], [1.638, 5.973, -13.654], [6.302, 4.036, -13.588], [3.642, 0.294, -13.44], [1.704, 2.293, -13.525], [6.33, 0.291, -13.304], [6.026, 8.12, -13.078], [3.733, 4.405, -12.348], [4.031, 9.959, -11.788], [0.223, 4.291, -11.737], [7.954, 9.834, -11.755], [2.041, 1.42, -10.144], [6.045, 1.463, -10.111], [2.0, 7.127, -10.055], [5.99, 7.028, -10.117], [3.947, 5.79, -9.813], [8.022, 11.385, -9.854], [4.063, 11.439, -9.804], [0.049, 5.728, -9.787], [2.001, 2.789, -8.067], [6.003, 8.466, -8.045], [6.025, 2.814, -8.038], [2.009, 8.491, -8.012], [4.004, 4.203, -8.018], [8.007, 9.887, -7.957], [4.016, 9.89, -7.96], [0.01, 4.214, -7.935], [6.004, 7.075, -6.004], [6.004, 1.415, -6.004], [2.001, 7.075, -6.004], [2.001, 1.415, -6.004], [0.0, 0.0, -6.004], [0.0, 5.66, -6.004], [4.002, 0.0, -6.004], [4.002, 5.66, -6.004], [0.0, 9.905, -4.002], [0.0, 4.245, -4.002], [4.002, 9.905, -4.002], [4.002, 4.245, -4.002], [2.001, 2.83, -4.002], [2.001, 8.49, -4.002], [6.004, 2.83, -4.002], [6.004, 8.49, -4.002], [2.001, 1.415, -2.001], [2.001, 7.075, -2.001], [6.004, 1.415, -2.001], [6.004, 7.075, -2.001], [4.002, 5.66, -2.001], [4.002, 0.0, -2.001], [0.0, 5.66, -2.001], [0.0, 0.0, -2.001], [4.002, 4.245, 0.0], [4.002, 9.905, 0.0], [0.0, 4.245, 0.0], [0.0, 9.905, 0.0], [6.004, 8.49, 0.0], [6.004, 2.83, 0.0], [2.001, 8.49, 0.0], [2.001, 2.83, 0.0], [6.004, 7.075, 2.001], [6.004, 1.415, 2.001], [2.001, 7.075, 2.001], [2.001, 1.415, 2.001], [0.0, 0.0, 2.001], [0.0, 5.66, 2.001], [4.002, 0.0, 2.001], [4.002, 5.66, 2.001], [0.0, 9.905, 4.002], [0.0, 4.245, 4.002], [4.002, 9.905, 4.002], [4.002, 4.245, 4.002], [2.001, 2.83, 4.002], [2.001, 8.49, 4.002], [6.004, 2.83, 4.002], [6.004, 8.49, 4.002], [2.001, 1.415, 6.004], [2.001, 7.075, 6.004], [6.004, 1.415, 6.004], [6.004, 7.075, 6.004], [4.002, 5.66, 6.004], [4.002, 0.0, 6.004], [0.0, 5.66, 6.004], [0.0, 0.0, 6.004], [8.003, 4.217, 7.93], [0.009, 9.916, 7.949], [4.015, 4.251, 8.03], [3.998, 9.925, 8.009], [2.015, 2.855, 8.015], [6.005, 8.528, 7.996], [2.011, 8.49, 8.044], [5.997, 2.808, 8.06], [4.063, 5.844, 9.851], [7.975, 5.767, 9.747], [-0.009, 0.152, 9.799], [3.974, 11.456, 9.921], [2.0, 1.512, 10.109], [1.997, 7.083, 10.107], [6.04, 7.179, 10.035], [5.977, 1.489, 10.153], [0.133, 10.036, 11.729], [7.837, 4.383, 11.719], [4.081, 9.835, 11.842], [4.317, 4.661, 12.304], [1.852, 0.621, 13.154], [1.898, 8.307, 13.088], [6.298, 2.668, 13.488], [6.441, 6.303, 13.561], [1.775, 4.426, 13.579], [6.278, 10.138, 13.745], [3.47, 2.415, 14.273], [3.542, 6.462, 14.168], [3.525, 10.148, 14.361], [7.658, 8.224, 15.226], [7.627, 0.753, 15.206], [7.603, 4.46, 15.335], [4.635, 4.473, 15.747], [4.73, 8.21, 15.813], [4.706, 0.741, 15.842], [1.54, 10.134, 16.147], [1.599, 2.573, 16.174], [1.601, 6.368, 16.131], [6.649, 6.35, 16.559], [6.66, 10.147, 16.555], [6.638, 2.597, 16.561], [2.805, 4.482, 17.866], [2.797, 8.257, 17.848], [2.791, 0.697, 17.882], [7.83, 4.483, 18.248], [7.826, 8.232, 18.235], [7.828, 0.72, 18.246], [4.77, 2.59, 18.649], [4.768, 6.375, 18.651], [4.769, 10.139, 18.647], [1.783, 2.592, 19.086], [1.782, 6.373, 19.072], [1.776, 10.135, 19.08], [5.973, 4.495, 20.338], [5.971, 8.257, 20.35], [5.98, 0.701, 20.344], [2.978, 4.486, 20.771], [2.981, 8.265, 20.774], [2.983, 0.694, 20.783], [7.93, 2.621, 21.183], [7.923, 6.384, 21.178], [7.935, 10.119, 21.185], [4.973, 2.607, 21.527], [4.934, 6.382, 21.577], [4.963, 10.13, 21.562]]}}], "notes_on_the_results": {"notes": ["in cells 1 and 2 the two interfaces together are rich in the semiconductor's anions, as the search could choose among a face's endings and add atoms; a real contact with fewer to draw on could have another barrier", "the search could add or remove atoms at the chemical potentials given, as if from a reservoir, and the interface energy includes what that gained; had the two crystals been their only source, with pure elements left over, the same cells would give 1.33 J/m², or less if those elements reacted in turn"]}, "run_times": ["structure search with the learned potential PET-MAD, 2 runs (156 to 163 atoms): 767 to 782 s each on 16 vCPUs (AMD EPYC, Intel Xeon).", "r²SCAN relaxation in our DFT code, 2 runs (156 to 163 atoms): 148 to 254 s each on 16 vCPUs (AMD EPYC).", "r²SCAN single point in our DFT code (156 atoms): 1,276 s on 16 vCPUs (Intel Xeon).", "r²SCAN single point in our DFT code (163 atoms): 152 s on 16 vCPUs (AMD EPYC)."]}